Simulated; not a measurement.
{"formula": "Na3Tl(PO4)2", "space_group": "C2/m", "property": "band gap", "method": {"name": "HSE06, without phonons or spin–orbit coupling, but for the values that name the coupling", "program": "dft", "known_error": "In our tests on 150 semiconductors to which it gave 1 to 4 eV, HSE06 missed the measured gap by 0.3 eV on average, and was up to about 1 eV too narrow in ionic ones."}, "notes": ["The change that spin–orbit coupling makes to the gap is from HSE06 made self-consistent with it.", "Coordinates of k are in the reciprocal axes of the conventional cell."], "structure": {"cell": {"a": 8.742, "b": 5.545, "c": 7.022, "beta": 90.67}, "sites": [["Na", "2a", 0, 0, 0], ["Na", "4i", 0.3122, 0, 0.2065], ["Tl", "2c", 0, 0, 0.5], ["P", "4i", 0.3465, 0, 0.7235], ["O", "4i", 0.2414, 0, 0.8925], ["O", "4i", 0.2565, 0, 0.5334], ["O", "8j", 0.0467, 0.2736, 0.2661]], "relaxed_in": "r²SCAN", "starting_structure": "a calculated one, made by putting other elements into a structure from the Materials Project or the Crystallography Open Database and relaxing it with the learned potential PET-OMat"}, "values": {"band_gap_eV": 3.61, "gap_type": "indirect", "valence_top_at": "zone-boundary point k = (1, 0, 0)", "conduction_bottom_at": "Γ", "least_direct_gap_eV": 3.93, "least_direct_gap_at": "Γ", "band_gap_with_spin_orbit_eV": 3.62, "least_direct_gap_with_spin_orbit_eV": 3.94}, "ground_state": {"method": "r²SCAN", "program": "dft", "energy_above_hull_meV_per_atom": 0, "band_gap_eV": 2.5, "band_gap_with_spin_orbit_eV": 2.51, "magnetic_order": "none"}, "run_times": {"this_property": ["HSE06 single point with band energies (14 atoms, 64 k-points, bands at 4 k-points): 9 s on 16 vCPUs (AMD EPYC).", "HSE06 single point (14 atoms, 24 k-points): 10 s on 16 vCPUs (Intel Xeon).", "HSE06+SOC single point (14 atoms, 24 k-points): 68 s on 16 vCPUs (Intel Xeon).", "Together these used 23 vCPU-minutes."]}}